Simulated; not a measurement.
{"step": "MoO2Br2* + Zn* → MoO2Br* + ZnBr*", "covered_by": "Zn*, 16 in the cell, or 14.3 a nm²", "face": "Mo(110)", "about": "Part of a network of reactions for the thermal atomic layer deposition of Mo on itself. The slab was cut from the crystal at rev-vdW-DF2's lattice (a = 3.149 Å), and is 6.7 Å thick, with its lowest 50% of atoms held. In rev-vdW-DF2's tests of this slab with Cl, CO and an adatom, a finer k-mesh than the energies' moved an energy of adsorption by up to 0.03 eV (1.5%), a wider cell (where the site was the same) by 0.02 eV (0.8%), and more held layers by 0.02 eV (0.9%), where the percentages are of those energies' mean size. ", "method": "Plane-wave PAW DFT in our DFT code. rev-vdW-DF2 made the structures and vibrations, from starts that learned potentials proposed, and r²SCAN+rVV10, optB88-vdW and RPBE are single points on those structures. optB88-vdW is close kin to rev-vdW-DF2, so their agreement shows little. RPBE has no dispersion, so it binds large fragments too weakly, to the slab and to each other. A star marks what is adsorbed. Energies are electronic, with no zero-point energy unless they say so. PET-MAD ran with D3 dispersion. The slab is Mo64, with its lowest 32 atoms held, in a cell of 1.12 nm² by 27.5 Å, with a dipole correction. Its k-mesh is 2×2 shifted for structures and 3×3 for energies, which are extrapolated from a Gaussian smearing of 0.2 eV. Each energy had a search for lower electronic states. rev-vdW-DF2's also tested for a magnet, and the other methods have spin only where it found one. In a bond or a structure the slab's atoms are marked (s) and the layer's (l), and z is from the slab's highest atom under the layer alone. Atoms count as bonded within 1.22 times the sum of their covalent radii plus 0.1 Å, and hollows of different stacking aren't told apart. Wavenumbers are with the slab held still, so by the reduced mass the stretch of a bond to one of its atoms is too low, by up to about half where that atom is much the lighter. The layer is held still too, so the stretch of a heavy atom's bond to one of its light atoms can be several times too low. The layer serves as the surface. Its atoms stay near their places in the lowest arrangement found in which all touch the slab, and none of the slab's moves by over about 1.8 Å. Each energy is taken against that layer alone. Whatever the equation names is added to the whole layer. Whether such a layer would form, or last at a process's temperature, isn't tested here. Each reactant and product is at its lowest found, in a cell of its own with the whole layer. But MoO2Br2* was sought by landing the free molecule, so a lower form may lie behind a barrier. A path may pass through such a form, and the values still count from the given one.", "the_layer_alone_in_rev-vdW-DF2": {"copies_by_their_bonds": {"Zn to 4 Mo": 16}, "contacts_of_bonding_length_between_copies": {"Zn–Zn": 32}}, "search": "The learned potential PET-MAD began 18 scans and 40 guesses with the bonds half made, and refined the lowest. Another search began from a low pose of MoO2Br2* that DFT had relaxed. DFT tried only the lowest few paths, and a lower one may exist. Moves between sites are taken to be faster than the step.", "known_errors": ["Against 15 barriers of small molecules on Ru, Rh, Ir and NiAl, derived from measurements (three are those of functionals that match molecular beams, one of them RPBE), the mean absolute error was 0.41 eV (46% of the mean size) in rev-vdW-DF2, 0.50 (55%) in r²SCAN+rVV10, 0.35 (39%) in optB88-vdW and 0.16 (18%) in RPBE. On average rev-vdW-DF2 put the 7 from the gas 0.56 eV (77%) too low, the 5 splittings on the surface 0.29 eV (31%) too low and the 3 recombinations 0.28 eV (22%) too high. In rev-vdW-DF2, 29 differences between them of over 0.2 eV (0.87 on average) were 58% off, and 86% had the right sign. So rev-vdW-DF2 missed our pass mark (0.2 eV and 25%, with differences under 50% off and 85% right in sign). RPBE met it. Trends between faces are barely tested. No measured case had a halogen, a precursor or a large ligand, or was on Mo or a silicide.", "In all 26 whole reactions that were checked against tabulated enthalpies (of metal halides, carbonyls and RuO₄), all four methods put the way from the gaseous precursor to the film too far uphill, by a mean 1.6 to 1.9 eV a molecule (47% to 57% of the mean size). Their spread doesn't show this error, and how it's shared among the steps is unknown.", "That check is of clean faces. Among spectators only two values were checked, water's binding among O on Ru and CO's barrier to burning among O on Rh (with 0.44 of a layer, against the measured 0.5), and the mean absolute error was 0.18 eV (20% of the mean size) in rev-vdW-DF2, 0.33 (37%) in r²SCAN+rVV10, 0.18 (21%) in optB88-vdW and 0.27 (30%) in RPBE. These are too few for a pass.", "A lower arrangement may exist. A fragment that is no step's reactant has seldom had such a start.", "Of 161 random states and tops on covered faces, a search twice as long from another seed found one lower by over 0.1 eV for 29 (18%), by 1.12 eV at most, and only a higher one for 25. It found one for 1 of the 2 that had none.", "In 14 random cases with no spin in the narrower cells, VASP's r²SCAN+rVV10 gave the saddles' heights over their two ends within 0.008 eV of this program's on average (1.0% of their mean size), and 0.04 eV at worst."], "outcome": "The top is a saddle that was converged on DFT's forces, with a negative curvature along its mode. DFT relaxations from its two sides gave the structures before and after it. Those could stop at 0.05 eV/Å, so either may be a shelf and no true minimum. The Mo–Br distance is already 3.42 Å in the minimum before this saddle, which is past what counts as a bond. DFT also followed that first stretch, and its top lies 0.20 eV lower in rev-vdW-DF2, though that is no converged saddle.", "top_above_the_reactants_eV": {"covered": {"rev-vdW-DF2": -0.06, "r²SCAN+rVV10": -0.02, "optB88-vdW": -0.06, "RPBE": -0.15, "range": "0.13 eV, of values near zero (0.04 eV without RPBE)"}}, "rates": {"about": "By transition-state theory, at kT/h over the highest in free energy of the top and the two sides, with no tunnelling, diffusion or count of equivalent paths. Where two fragments meet, a constant is per site, and is to be multiplied by both coverages. The adsorbate's atoms vibrate harmonically on a rigid slab, with imaginary modes and those under 50 cm⁻¹ raised to that, which understates the entropy of what is loosely bound. They leave out the layer's own vibrations and the entropy of its arrangements. The products apart have no energy here, so no rise to them is counted.", "°C": [200, 300, 400], "forward": {"rev-vdW-DF2_zero_point_change_to_the_top_eV": -0.01, "rev-vdW-DF2_prefactor_over_the_top_at_300_°C_per_s": "8.2e+12", "log10_rate_constant_per_s": {"rev-vdW-DF2": [13.0, 13.1, 13.1], "r²SCAN+rVV10": [13.0, 13.1, 13.1], "optB88-vdW": [13.0, 13.1, 13.1], "RPBE": [13.0, 13.1, 13.1], "range": [0.0, 0.0, 0.0], "range_without_RPBE": [0.0, 0.0, 0.0]}}}, "in_rev-vdW-DF2": {"apart": {"MoO2Br2*": "Mo to 1 Zn; Br to 1 Zn (×2); O to 1 Zn", "Zn*": "Zn to 4 Zn"}, "along_the_path": {"before": {"eV_against_the_top_on_the_structures_mesh": -0.2, "parting_Mo1–Br2_Å": 3.42, "forming_Br2–Zn6_Å": 4.0, "bonded": "Mo to 3 Zn; Br to 2 Zn; Br to 1 Zn; O to 1 Zn; Zn to 3 Zn"}, "top": {"eV_against_the_top_on_the_structures_mesh": 0.0, "parting_Mo1–Br2_Å": 3.48, "forming_Br2–Zn6_Å": 2.67, "bonded": "Mo to 3 Zn; Br to 1 Zn (×2); O to 1 Zn; Zn to 2 Zn"}, "after": {"eV_against_the_top_on_the_structures_mesh": -0.14, "parting_Mo1–Br2_Å": 3.97, "forming_Br2–Zn6_Å": 2.47, "bonded": "Mo to 3 Zn; Br to 1 Zn (×2); O to 1 Zn; Zn to 3 Zn"}}, "at_the_top": {"bonds_to_the_slab_Å": {"Mo1–Zn(l)": [2.62, 2.95, 3.1], "Br2–Zn(l)": [2.62], "Br3–Zn(l)": [2.82], "O4–Zn(l)": [2.06], "Zn6–Zn(l)": [2.47, 2.67]}, "own_bonds_Å": {"Mo1–Br3": 2.5, "Mo1–O4": 1.77, "Mo1–O5": 1.7, "Br2–Zn6": 2.67}, "bader_charge_e": -0.81, "bader_charges_e": {"Mo1": 1.69, "Br2": -0.52, "Br3": -0.48, "O4": -0.96, "O5": -0.78, "Zn6": 0.23}, "work_function_eV": {"the_layer_alone": 4.59, "with_it": 4.9}, "wavenumbers_cm-1": "26i 32 38 43 49 51 61 75 103 110 133 152 161 221 272 307 776 954", "structure_Å": "Mo1 0.00 0.00 4.56; Br2 3.31 1.05 4.59; Br3 -0.11 2.46 4.98; O4 -1.67 -0.52 4.28; O5 0.85 -0.95 5.68; Zn6 5.91 0.51 4.28; Zn(l) 0.27 2.01 2.22; Zn(l) 1.04 -0.60 2.23; Zn(l) -1.69 -0.61 2.22; Zn(l) 3.03 2.10 2.21; Zn(l) 5.78 2.11 2.15; Zn(l) 6.51 -0.62 2.17"}}, "notes": ["The equation's Zn* is a further atom on the whole layer, which is often bound more weakly than the layer's own, and its coverage isn't the layer's. Handing the same piece to the layer's own atoms is another step, the plain splitting.", "The clean face's top is no saddle.", "Where a top lies below the reactants or the products, the barrier is only the rise to the higher of those."], "doubts": ["Some of these results are doubtful; see the notes after them."], "notes_on_the_results": {"doubts": ["On PET-MAD 97 of 112 starts of MoO2Br2* on the clean face broke up, so it may split as it lands. Its state is only the lowest that stayed whole."]}, "run_times": ["a search for a fragment's layers with the learned potential PET-MAD (89 atoms): 1,170 s on 16 vCPUs (AMD EPYC).", "anneals by molecular dynamics, and relaxations with a learned potential, and not DFT (80 atoms): 114 s on one shared H100.", "relaxations with a learned potential, and not DFT (80 atoms): 1 s on one shared H100.", "rev-vdW-DF2 relaxation of a slab in our DFT code (80 atoms): 41 s on 16 vCPUs (AMD EPYC).", "rev-vdW-DF2 single point on a slab in our DFT code, with a search for lower electronic states, 4 runs (80 to 86 atoms): 30 to 1,628 s each on 16 vCPUs (AMD EPYC, Intel Xeon).", "a search for a fragment's poses with the learned potential PET-MAD (85 atoms): 899 s on 16 vCPUs (Intel Xeon).", "a search for a step's saddles with the learned potential PET-MAD, 2 runs (86 atoms): 1,139 to 1,246 s each on 16 vCPUs (AMD EPYC).", "rev-vdW-DF2 search for a saddle and its ends in our DFT code, with the learned potential PET-MAD choosing the steps, 3 runs (86 atoms): 286 to 3,789 s each on 16 vCPUs (AMD EPYC, Intel Xeon).", "r²SCAN+rVV10 single point on a slab in our DFT code, with a search for lower electronic states, 2 runs (80 to 86 atoms): 274 to 985 s each on 16 vCPUs (Intel Xeon).", "optB88-vdW single point on a slab in our DFT code, with a search for lower electronic states, 2 runs (80 to 86 atoms): 50 to 66 s each on 16 vCPUs (AMD EPYC).", "RPBE single point on a slab in our DFT code, with a search for lower electronic states, 2 runs (80 to 86 atoms): 69 to 138 s each on 16 vCPUs (AMD EPYC, Intel Xeon).", "rev-vdW-DF2 force constants of an adsorbate by finite differences in our DFT code (86 atoms): 701 s on 16 vCPUs (AMD EPYC)."]}